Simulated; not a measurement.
{"formula": "Ba3GeO5", "space_group": "P-43m", "property": "band gap under pressure", "method": {"name": "r²SCAN, from cells of slightly less and more volume with the shape and atoms relaxed, at 0 K", "program": "dft", "known_error": "In our tests of r²SCAN on nine mostly stiff crystals without moments, the gap's dE/d ln V was on average 1.0 eV from the measured one and its dE/dP 7 meV per GPa, though a soft crystal's error per GPa can be many times that."}, "notes": ["The remaining notes are on the crystal's structure and ground state.", "The gap in r²SCAN is typically 20 to 30% too narrow, by our tests."], "structure": {"cell": {"a": 5.57}, "sites": [["Ba", "3c", 0, 0.5, 0.5], ["Ge", "1a", 0, 0, 0], ["O", "1b", 0.5, 0.5, 0.5], ["O", "4e", 0.1828, 0.1828, 0.1828]], "relaxed_in": "r²SCAN", "starting_structure": "a calculated one from the Open Quantum Materials Database"}, "values": {"gap_slope_with_pressure_meV_per_GPa": 18.7, "gap_slope_with_log_volume_eV": -1.44, "least_direct_gap_slope_with_log_volume_eV": -1.44, "hydrostatic_bulk_modulus_GPa": 77.2}, "ground_state": {"method": "r²SCAN", "program": "dft", "energy_above_hull_meV_per_atom": 73, "band_gap_eV": 2.91, "magnetic_order": "none"}, "notes_on_the_results": {"notes": ["With 2% less and more volume (steps of 0.02 in ln V), and the shape and atoms relaxed, the pressure changes by +1.61 and −1.48 GPa, which is a bulk modulus of 77.2 GPa.", "The r²SCAN gap changes by +28 meV when squeezed and by −29 meV when stretched, so dE/d ln V is −1.44 eV and dE/dP is 18.7 meV per GPa.", "The gap stays direct, so the least direct gap has nearly the same slope.", "The remaining notes are on the crystal's structure and ground state.", "The crystal lies 73 meV per atom above another structure of this formula, one from the Materials Project in space group P4/ncc."]}, "run_times": {"this_property": ["r²SCAN relaxation in a fixed cell, 3 runs (9 atoms, 256 k-points): from 16 s (1 step) to 23 s (3 steps) on 4 vCPUs (Intel Xeon), summing to 60 s.", "r²SCAN single point with band energies, 3 runs (9 atoms, 54 k-points): from 11 s (bands at 18 k-points) to 12 s (bands at 26 k-points) on 4 vCPUs (Intel Xeon), summing to 34 s.", "Together these used 6.3 vCPU-minutes."]}}